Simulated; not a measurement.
{"formula": "Y2Cu5Zn5", "space_group": "Pmmm", "property": "electric field gradients and quadrupole couplings", "method": {"name": "r²SCAN", "program": "dft", "known_error": "In our tests on 74 crystals, 83 quadrupole couplings of various elements lay typically 10% from the measured ones, and within 25% four times in five, though small ones can be far off."}, "notes": ["The gradients are for atoms at rest. Vzz is the tensor's principal value of largest size. A coupling is the size of eQVzz/h, for the isotope's tabulated quadrupole moment Q (Stone, IAEA, INDC(NDS)-0833, 2021). A site's number counts its element's sites in the structure's order."], "caution": "Some of these results are doubtful; see the notes after them.", "structure": {"cell": {"a": 4.131, "b": 5.107, "c": 8.795}, "sites": [["Y", "1a", 0, 0, 0], ["Y", "1g", 0, 0.5, 0.5], ["Cu", "1d", 0.5, 0, 0.5], ["Cu", "2q", 0, 0, 0.3366], ["Cu", "2r", 0, 0.5, 0.1657], ["Zn", "1f", 0.5, 0.5, 0], ["Zn", "4v", 0.5, 0.2493, 0.2542]], "relaxed_in": "r²SCAN", "starting_structure": "a guess, made by putting other elements into another crystal's structure, and relaxing or resizing it with learned potentials"}, "values": {"sites": {"Y1": {"Vzz_1e21_V_per_m2": 3.96, "asymmetry": 0.26}, "Y2": {"Vzz_1e21_V_per_m2": 3.9, "asymmetry": 0.09}, "Cu1": {"Vzz_1e21_V_per_m2": 3.12, "asymmetry": 0.81, "Vzz_axis": "along b", "isotope": "63Cu", "quadrupole_coupling_size_MHz": 16.6, "highest_NQR_line_MHz": 9.15}, "Cu2": {"Vzz_1e21_V_per_m2": -2.68, "asymmetry": 0.42, "Vzz_axis": "along a", "isotope": "63Cu", "quadrupole_coupling_size_MHz": 14.2, "highest_NQR_line_MHz": 7.32}, "Cu3": {"Vzz_1e21_V_per_m2": -2.23, "asymmetry": 0.17, "Vzz_axis": "along a", "isotope": "63Cu", "quadrupole_coupling_size_MHz": 11.9, "highest_NQR_line_MHz": 5.96}, "Zn1": {"Vzz_1e21_V_per_m2": -3.8, "asymmetry": 0.56, "isotope": "67Zn", "quadrupole_coupling_size_MHz": 11.2, "highest_NQR_line_MHz": 3.19}, "Zn2": {"Vzz_1e21_V_per_m2": 3.26, "asymmetry": 0.75, "isotope": "67Zn", "quadrupole_coupling_size_MHz": 9.61, "highest_NQR_line_MHz": 2.65}}}, "ground_state": {"method": "r²SCAN", "program": "dft", "energy_above_hull_meV_per_atom": 0, "magnetic_order": "none"}, "notes_on_the_results": {"notes": ["At Cu3, a coarser mesh of k-points changes the gradient by 6%.", "By Löwdin's projections, Cu1's d orbitals hold 9.78 electrons, and dxy + dx²−y² − (dxz + dyz)/2 − dz² is −0.01, with z along the axis of Vzz; Cu2's d orbitals hold 9.76 electrons, and dxy + dx²−y² − (dxz + dyz)/2 − dz² is 0.00, with z along the axis of Vzz; Cu3's d orbitals hold 9.77 electrons, and dxy + dx²−y² − (dxz + dyz)/2 − dz² is 0.00, with z along the axis of Vzz. These counts move charge from anions to cations, so they compare only between sites with like neighbours, and to about 0.03 electron. A positive imbalance makes Vzz more positive, but uneven p orbitals, which aren't counted, often outweigh it.", "At Y1, Y2, Zn1 and Zn2, a coarser mesh of k-points may change the gradient by up to a quarter, or by 0.04 × 10²¹ V/m² where it is small.", "Where the asymmetry is near 1, Vzz's sign and axis say little."]}, "run_times": {"this_property": ["r²SCAN single point with electric field gradients (12 atoms, 990 k-points): 25 s on 16 vCPUs (AMD EPYC).", "r²SCAN single point with electric field gradients (12 atoms, 448 k-points): 42 s on 4 vCPUs (AMD EPYC).", "r²SCAN single point (12 atoms, 448 k-points): 56 s on 4 vCPUs (AMD EPYC).", "Together these used 13 vCPU-minutes."]}}